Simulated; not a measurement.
{"formula": "Gd3YAu4", "space_group": "Pmm2", "property": "relaxed structure and formation energy", "method": {"name": "r²SCAN", "program": "our DFT code", "known_error": "On alloys and other crystals with few anions or none in our tests, it missed measured formation enthalpies by 0.05 eV per atom and volumes by 1.5% on average. Its competing phases and elements may have used any of our builds. Put on one zero, their energies agreed within 0.13 meV per atom in nine of ten, but about one magnetic run in fifty ended in another state."}, "notes": ["A learned potential took the relaxation's first steps, and DFT finished it. No distortion of lower symmetry was looked for, except any that an order of spins or orbitals brings, so the crystal may be unstable against one.", "The values with spin–orbit coupling rest on a further run, with no atom moved and the spins started along c. All the others leave it out. In our tests on six compounds, our DFT code and VASP differed by 0.01 eV per atom on average in the coupling's effect on the formation energy.", "The hull is built from a list of measured and predicted phases of these elements, in the same method. Most of those were relaxed by a learned potential and then loosely by DFT, which in a few left the potential's cell as it was.", "In our tests the cohesive energies of 22 transition metals missed by 0.4 eV per atom on average, and a compound carries its elements' errors in proportion.", "The states at the Fermi level are averaged over about 0.1 eV.", "A label such as Gd1 counts that element's sites, in the structure's order.", "Our list of phases has no other structure of this formula, so none was compared.", "r²SCAN can choose the wrong magnetic order in a metal."], "caution": "Some of these results are doubtful; see the notes after them.", "structure": {"cell": {"a": 3.782, "b": 4.652, "c": 11.057}, "sites": [["Gd", "1a", 0, 0, 0], ["Gd", "1b", 0, 0.5, 0.2775], ["Gd", "1c", 0.5, 0, 0.5027], ["Y", "1d", 0.5, 0.5, 0.7767], ["Au", "1a", 0, 0, 0.7275], ["Au", "1b", 0, 0.5, 0.5532], ["Au", "1c", 0.5, 0, 0.2265], ["Au", "1d", 0.5, 0.5, 0.0504]], "relaxed_in": "r²SCAN", "before_relaxation": {"source": "a guess, made by putting other elements into another crystal's structure, and relaxing or resizing it with learned potentials", "space_group": "Pmm2", "cell": {"a": 3.768, "b": 4.649, "c": 11.061}, "sites": [["Gd", "1a", 0, 0, 0], ["Gd", "1b", 0, 0.5, 0.2778], ["Gd", "1c", 0.5, 0, 0.5021], ["Y", "1d", 0.5, 0.5, 0.7768], ["Au", "1a", 0, 0, 0.7269], ["Au", "1b", 0, 0.5, 0.5542], ["Au", "1c", 0.5, 0, 0.2259], ["Au", "1d", 0.5, 0.5, 0.0503]]}}, "values": {"formation_energy_eV_per_atom": -0.9, "energy_above_hull_meV_per_atom": 1, "cohesive_energy_eV_per_atom": 4.63, "band_gap_eV": 0.0, "states_at_fermi_level_per_eV_per_atom": 0.66, "unenhanced_sommerfeld_coefficient_mJ_per_K2_per_mol_of_atoms": 1.57, "density_g_per_cm3": 11.51, "volume_Å3_per_atom": 24.32, "magnetic_order": "antiferromagnetic", "kind_of_order_is_decided_in_this_method": false, "net_moment_μB_per_formula_unit": 0.0, "formation_energy_with_spin_orbit_eV_per_atom": -0.937, "band_gap_with_spin_orbit_eV": 0.0, "states_at_fermi_level_with_spin_orbit_per_eV_per_atom": 0.64, "dimensions_of_bonding": 3, "is_polar": true, "nearest_neighbours_Å": {"Gd–Au": 3.01, "Au–Au": 3.02, "Y–Au": 3.03}, "neighbours": {"Gd1": "7 Au (1 at 3.01, 4 at 3.05 and 2 at 3.14 Å) and 4 Gd (2 at 3.78 and 2 at 3.85 Å)", "Gd2": "7 Au (5 at 3.05 and 2 at 3.14 Å) and 8 Gd (2 at 3.78, 2 at 3.85 and 4 at 3.90 Å)", "Gd3": "7 Au (5 at 3.05 and 2 at 3.12 Å) and 2 Gd at 3.78 Å", "Y": "7 Au (1 at 3.03, 4 at 3.05 and 2 at 3.11 Å)", "Au1": "3 Gd (1 at 3.01 and 2 at 3.12 Å), 2 Au at 3.02 Å and 4 Y at 3.05 Å", "Au2": "2 Au at 3.02 Å, 5 Gd at 3.05 Å and 2 Y at 3.11 Å", "Au3": "2 Au at 3.03 Å and 7 Gd (5 at 3.05 and 2 at 3.14 Å)", "Au4": "1 Y at 3.03 Å, 2 Au at 3.03 Å and 6 Gd (4 at 3.05 and 2 at 3.14 Å)"}, "shortest_distances_of_other_pairs_Å": {"Y–Y": 3.78, "Gd–Y": 3.82}, "lowest_mixture_of_other_formulas": [{"formula": "GdAu", "space_group": "Cmcm", "share_of_atoms": 0.75, "formation_energy_eV_per_atom": -0.883, "structure_is_by_analogy": true}, {"formula": "YAu", "space_group": "Cmcm", "share_of_atoms": 0.25, "formation_energy_eV_per_atom": -0.957, "structure_is_from": "the Materials Project"}], "energy_above_that_mixture_meV_per_atom": 1}, "notes_on_the_results": {"notes": ["The formation energy is relative to ferromagnetic hcp Gd, hcp Y (ferromagnetic in r²SCAN, unlike the real metal; the moments lower that metal by about 40 meV per Y atom) and fcc Au.", "The relaxed crystal is itself among the listed phases, one built by analogy with a form of Gd₃ErNi₄.", "The magnetic order is undecided, since the lowest states are too close to rank with confidence."]}, "run_times": {"relaxation_and_ground_state": ["The learned potential PET-OMat, first guess at the structure, which DFT may not use (8 atoms): 12 s on 4 vCPUs (AMD EPYC).", "Our DFT code, r²SCAN single point, 6 runs (8 atoms, spin-polarised): from 46 s to 1.7 min (both of those: 168 k-points, light settings) on 4 vCPUs (Intel Xeon), summing to 5.7 min.", "Our DFT code, r²SCAN single point, 15 runs (spin-polarised): from 16 s (16 atoms, 84 k-points, light settings) to 3.0 min (16 atoms, 288 k-points) on 16 vCPUs, summing to 13 min.", "Our DFT code, r²SCAN relaxation (8 atoms, 210 k-points, spin-polarised, 5 steps): 83 s on 16 vCPUs (Intel Xeon).", "Our DFT code, r²SCAN single point with band energies (16 atoms, 288 k-points, bands at 326 k-points, spin-polarised): 7.7 min on 16 vCPUs (Intel Xeon).", "Our DFT code, r²SCAN single point with density of states (16 atoms, 75 k-points, 600-point k-mesh for the density of states, spin-polarised): 2.6 min on 16 vCPUs (Intel Xeon).", "Our DFT code, r²SCAN+SOC single point with density of states (16 atoms, 75 k-points, 600-point k-mesh for the density of states): 7.2 min on 16 vCPUs (Intel Xeon).", "Together these used 8.9 vCPU-hours."]}}